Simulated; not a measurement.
{"formula": "YOF", "space_group": "R-3m", "property": "a dopant's or impurity's charge states, levels and formation energy", "of": {"defect": "P on F's site"}, "series": ["Guests on F's site in YOF (R-3m)", "P on F's site in different crystals"], "results": {"r²SCAN": {"method": {"name": "r²SCAN supercell at one k-point, searched from several starting structures in PBEsol, corrected for its size, and set against HSE06's band edges, with the energies of the states that are stable or nearly so from a larger supercell of 132 atoms", "program": "VASP 6.6.1 for the supercells and the alignment of the band edges, and our DFT code for the host's permittivities, gap in HSE06 and competing phases, with our own scripts for the search, the relaxations and the size correction", "known_error": "As it's run here, against 16 measured levels of s and p elements on a site (12 in Si or Ge), this method was 0.09 eV off on average, or 7% of the gap (34% at worst), where guessing mid-gap is 31% off. That passed our mark. It gave no value for 2 more. The tests of the method as it's run here weren't blind: the calculation, and our rules for which values count, were refined after results on those cases had been seen, though nothing was fitted to them. Formation energies were checked only for 8 interstitial 3d metals in Si, and were 0.43 eV (16%) from measured ones on average, and mostly too low.", "formation_energies": "They are VASP's, all lowered by 0.15 eV, which is our DFT code's difference from it on single points at a charge of +4, each with its own elements. That is because VASP's PAW files here are lighter."}, "values": {"host_band_gap_in_HSE06_eV": 6.64, "stable_charges": [6, 4, 2, 0, -1, -2], "further_charges_may_be_stable": true, "transition_levels": [{"charges": "+6/+4", "above_valence_band_eV": 1.97, "below_conduction_band_eV": 4.67}, {"charges": "+4/+2", "above_valence_band_eV": 3.41, "below_conduction_band_eV": 3.23}, {"charges": "+2/0", "above_valence_band_eV": 3.43, "below_conduction_band_eV": 3.21}, {"charges": "0/-1", "above_valence_band_eV": 3.95, "below_conduction_band_eV": 2.69}, {"charges": "-1/-2", "above_valence_band_eV": 4.17, "below_conduction_band_eV": 2.47}], "formation_energy_with_fermi_level_at_valence_band_top_eV": {"+6": -12.48, "+4": -8.54, "+3": -4.59, "+2": -1.71, "+1": 1.8, "0": 5.14, "-1": 9.1, "-2": 13.27}, "formation_energy_with_fermi_level_in_mid_gap_eV": 4.74, "growth_for_these_energies": {"favours_the_defect": "most", "chemical_potentials_from_elements_at_0_K_eV": {"P": -0.05, "F": -4.93}, "in_equilibrium_with": ["solid YP from the Materials Project", "solid YPO₄ from the Materials Project"]}, "unpaired_electrons": {"+6": 0, "+4": 0, "+2": 0, "0": 0, "-1": 1, "-2": 0}, "capture_of_a_carrier": {"charge_before": 0, "captures": "hole", "zero_phonon_line_eV": 3.34, "relaxation_energy_eV": 1.09, "mean_phonon_energy_meV": 58, "huang_rhys_factor": 18.6, "classical_barrier_to_nonradiative_capture_eV": 1.16, "emission_peak_if_radiative_eV": 2.25, "emission_width_at_300_K_eV": 0.66}}, "bader_charges": {"method": "Bader's partition of r²SCAN's density in our DFT code, on VASP's structures and spins, in units of e. They are usually much smaller than formal charges.", "by_the_cell's_charge": {"+6": {"guest": 3.86, "atom_that_it_replaces": -0.85, "nearest_neighbours": [{"element": "O", "count": 4, "mean_charge": -1.56, "in_the_perfect_crystal": -1.44}]}, "+4": {"guest": 2.29, "atom_that_it_replaces": -0.85, "nearest_neighbours": [{"element": "O", "count": 3, "mean_charge": -1.54, "in_the_perfect_crystal": -1.44}]}, "+2": {"guest": 0.84, "atom_that_it_replaces": -0.85, "nearest_neighbours": [{"element": "O", "count": 2, "mean_charge": -1.48, "in_the_perfect_crystal": -1.44}]}, "0": {"guest": -0.5, "atom_that_it_replaces": -0.85, "nearest_neighbours": [{"element": "O", "count": 1, "mean_charge": -1.43, "in_the_perfect_crystal": -1.44}]}, "−1": {"guest": -1.17, "atom_that_it_replaces": -0.85, "nearest_neighbours": [{"element": "Y", "count": 4, "mean_charge": 2.17, "in_the_perfect_crystal": 2.29}, {"element": "O", "count": 3, "mean_charge": -1.42, "in_the_perfect_crystal": -1.44}, {"element": "F", "count": 3, "mean_charge": -0.85, "in_the_perfect_crystal": -0.85}]}, "−2": {"guest": -1.64, "atom_that_it_replaces": -0.85, "nearest_neighbours": [{"element": "Y", "count": 4, "mean_charge": 2.13, "in_the_perfect_crystal": 2.29}, {"element": "O", "count": 3, "mean_charge": -1.43, "in_the_perfect_crystal": -1.44}, {"element": "F", "count": 3, "mean_charge": -0.85, "in_the_perfect_crystal": -0.85}]}}}, "second_code": {"method": "Our DFT code repeated the stable states in r²SCAN as single points on VASP's structures and spins, with its own PAW files and its own energies of the elements. It then searched each for a lower electronic state, with the spin free and the atoms held. The structures, the band edges, any change in a larger supercell and any hydrogen-like estimate are taken from the first calculation, so those aren't checked.", "levels_above_valence_band": {"(+6/+4)": {"VASP_eV": 1.97, "dft_eV": 2.01, "difference_as_percent_of_the_gap": 0.6}, "(+4/+2)": {"VASP_eV": 3.41, "dft_eV": 3.44, "difference_as_percent_of_the_gap": 0.3}, "(+2/0)": {"VASP_eV": 3.43, "dft_eV": 3.44, "difference_as_percent_of_the_gap": 0.1}, "(0/−1)": {"VASP_eV": 3.95, "dft_eV": 3.97, "difference_as_percent_of_the_gap": 0.3}, "(−1/−2)": {"VASP_eV": 4.17, "dft_eV": 4.13, "difference_as_percent_of_the_gap": -0.5}}, "formation_energy_from_the_elements_in_mid_gap": {"VASP_eV": 9.77, "dft_eV": 9.62, "difference_as_percent": -1.6}, "search_by_charge": {"+6": "It found no state more than 0.05 eV lower.", "+4": "It found no state more than 0.05 eV lower.", "+2": "It found no state more than 0.05 eV lower.", "0": "It found no state more than 0.05 eV lower.", "−1": "It found no state more than 0.05 eV lower.", "−2": "It found no state more than 0.05 eV lower."}}, "g0w0": {"method": "Our DFT code ran G₀W₀ from r²SCAN, without spin–orbit coupling, on the host's own cell, with a k-mesh of 8×8×4, and on the defect's closed shells, with the supercell's 66 sites and one k-point. A closed shell's quasiparticle gives the level with the atoms held, and our own code corrects that for the cell's size, taking its charge as a point. VASP's energy of the relaxation that follows is added where an electron leaves, and subtracted where one arrives. A level that takes several electrons at once is the mean of its steps. These levels weren't converged in the cell's size or checked against measurements, and a d or f level can depend strongly on the functional from which G₀W₀ starts.", "host's_gap_eV": 7.62, "levels": {"(+6/+4)": {"r²SCAN's_level_as_percent_of_HSE06's_gap": 30, "G₀W₀'s_level_above_its_valence_band_eV": 2.22, "as_percent_of_its_gap": 29, "steps": [{"from_charge": 6, "to_charge": 5, "G₀W₀'s_level_with_the_atoms_held_eV": 5.69, "r²SCAN's_relaxation_energy_eV": 2.41, "doubt": "Relaxed from its copy nearest the initial structure, the final state lies 0.09 eV higher in this supercell, so the relaxation energy is unsure by at least that difference.", "change_in_a_larger_supercell_eV": 0.32}, {"from_charge": 4, "to_charge": 5, "G₀W₀'s_level_with_the_atoms_held_eV": -0.11, "r²SCAN's_relaxation_energy_eV": 1.41, "change_in_a_larger_supercell_eV": -0.46}]}, "(+2/0)": {"r²SCAN's_level_as_percent_of_HSE06's_gap": 52, "G₀W₀'s_level_above_its_valence_band_eV": 3.97, "as_percent_of_its_gap": 52, "steps": [{"from_charge": 2, "to_charge": 1, "G₀W₀'s_level_with_the_atoms_held_eV": 6.81, "r²SCAN's_relaxation_energy_eV": 2.73, "change_in_a_larger_supercell_eV": 0.12}, {"from_charge": 0, "to_charge": 1, "G₀W₀'s_level_with_the_atoms_held_eV": 2.72, "r²SCAN's_relaxation_energy_eV": 1.09, "change_in_a_larger_supercell_eV": -0.08}]}, "(0/−1)": {"r²SCAN's_level_as_percent_of_HSE06's_gap": 60, "G₀W₀'s_level_above_its_valence_band_eV": 4.56, "as_percent_of_its_gap": 60, "steps": [{"from_charge": 0, "to_charge": -1, "G₀W₀'s_level_with_the_atoms_held_eV": 6.92, "r²SCAN's_relaxation_energy_eV": 2.27, "further_fall_to_the_orientation_as_found_eV": 0.06, "note": "That relaxation is to the final state as relaxed again from its copy nearest the initial structure. The further fall is probably an artefact of this supercell and its k-point. It enters the level as a relaxation does, since the larger supercell's change counts from the orientation as found.", "change_in_a_larger_supercell_eV": -0.02}]}, "(−1/−2)": {"r²SCAN's_level_as_percent_of_HSE06's_gap": 63, "G₀W₀'s_level_above_its_valence_band_eV": 4.65, "as_percent_of_its_gap": 61, "steps": [{"from_charge": -2, "to_charge": -1, "G₀W₀'s_level_with_the_atoms_held_eV": 3.77, "r²SCAN's_relaxation_energy_eV": 0.95, "change_in_a_larger_supercell_eV": -0.07}]}}}}, "HSE06": {"method": {"name": "HSE06 supercell at one k-point, with the atoms relaxed from where r²SCAN left them after a search in PBEsol, and corrected for its size, with r²SCAN's changes of energy in a larger supercell of 132 atoms", "program": "Our DFT code, after the semilocal runs in VASP 6.6.1, with our own scripts for the search, the relaxations and the size correction", "known_error": "As it's run here, against 18 measured levels of s and p elements on a site (13 in Si or Ge), this method was 0.08 eV off on average, or 9% of the gap (36% at worst), and mostly too high, where guessing mid-gap is 32% off. That passed our mark. The tests of the method as it's run here weren't blind: the calculation, and our rules for which values count, were refined after results on those cases had been seen, though nothing was fitted to them."}, "values": {"host_band_gap_eV": 6.64, "stable_charges": [6, 4, 0, -1, -2], "further_charges_may_be_stable": true, "transition_levels": [{"charges": "+6/+4", "above_valence_band_eV": 2.1, "below_conduction_band_eV": 4.54}, {"charges": "+4/0", "above_valence_band_eV": 3.56, "below_conduction_band_eV": 3.08}, {"charges": "0/-1", "above_valence_band_eV": 4.12, "below_conduction_band_eV": 2.52}, {"charges": "-1/-2", "above_valence_band_eV": 4.17, "below_conduction_band_eV": 2.47}]}}, "DD-RSH-CAM": {"method": {"name": "DD-RSH-CAM supercell at one k-point, with the atoms relaxed from where r²SCAN left them after a search in PBEsol, and corrected for its size, with r²SCAN's changes of energy in a larger supercell of 132 atoms", "program": "Our DFT code, after the semilocal runs in VASP 6.6.1, with our own scripts for the search, the relaxations and the size correction", "known_error": "As it's run here, against 16 measured levels of s and p elements on a site (13 in Si or Ge), this method was 0.10 eV off on average, or 10% of the gap (42% at worst), and mostly too high, where guessing mid-gap is 31% off. That passed our mark. It gave no value for 2 more. The tests of the method as it's run here weren't blind: the calculation, and our rules for which values count, were refined after results on those cases had been seen, though nothing was fitted to them."}, "values": {"host_band_gap_eV": 8.52, "stable_charges": [6, 4, 0, -1, -2], "further_charges_may_be_stable": true, "transition_levels": [{"charges": "+6/+4", "above_valence_band_eV": 3.52, "below_conduction_band_eV": 5.0}, {"charges": "+4/0", "above_valence_band_eV": 4.86, "below_conduction_band_eV": 3.66}, {"charges": "0/-1", "above_valence_band_eV": 5.32, "below_conduction_band_eV": 3.2}, {"charges": "-1/-2", "above_valence_band_eV": 5.38, "below_conduction_band_eV": 3.14}]}}}, "agreement": "The functionals r²SCAN, HSE06 and DD-RSH-CAM agree that this defect can turn positive (a donor level) or negative (an acceptor level), but not on its charges: in r²SCAN it is stable at a charge of +6, +4, +2, 0, −1 and −2; in HSE06 and DD-RSH-CAM at +6, +4, 0, −1 and −2. A level counts here however deep it is, and needn't dope the crystal. Further charges may be stable in each. Of the levels that can be compared, (+6/+4) differs most: r²SCAN, HSE06 and DD-RSH-CAM put it 30%, 32% and 41% of the way up their gaps, and differ by 11% of the gap. These results aren't independent: the hybrids start from r²SCAN's structures and spins, or from each other's, and try no other charge, and r²SCAN takes HSE06's band edges.", "formation_energy_from_the_elements_in_mid_gap": {"about": "The guest comes from its element at 0 K, and any atom that it replaces returns to its own, so no compound limits their chemical potentials. The Fermi level is in the middle of HSE06's gap, and each method has its own lowest charge there. The elements have r²SCAN's structures and magnetic orders in each method, but for weak moments and moves worth under 0.05 eV, and any change that r²SCAN found in a larger supercell is added in each. Unless it's noted otherwise, the r²SCAN and rev-vdW-DF2 values are VASP's, shifted by our DFT code's difference from it on single points in r²SCAN. The HSE06 value comes from the same code and supercells as its levels, with no dispersion forces. The rev-vdW-DF2 value comes from single points in VASP on r²SCAN's structures and spins, at each charge within 0.5 eV of the lowest in r²SCAN. HSE06's and rev-vdW-DF2's formation energies haven't been checked against measurements. The charge in mid-gap is +4 in r²SCAN, +4 in HSE06, +2 in rev-vdW-DF2.", "r²SCAN": {"program": "VASP, shifted towards our DFT code", "charge": 4, "energy_eV": 9.62}, "HSE06": {"program": "our DFT code", "charge": 4, "energy_eV": 8.83, "by_charge_with_fermi_level_at_valence_band_top_eV": {"+6": -8.65, "+4": -4.44, "0": 9.78, "−1": 13.9, "−2": 18.07}}, "rev-vdW-DF2": {"program": "VASP, shifted towards our DFT code", "charge": 2, "energy_eV": 9.62}, "agreement": {"on_the_sign": "they agree", "spread_eV": 0.79, "spread_as_percent_of_the_mean_size": 8}}, "explaining_quantities": {"about": "These are for the first supercell, and the charges that came out stable, except those whose energy is only an estimate. Each functional relaxes from the last one's structure, and stops once it's predicted to gain under 8 meV more (16 in r²SCAN, after its first step), so distances may be a few hundredths of an Å off its own minimum, or still the last one's. One k-point can split bonds that should be equal, by as much as 6% for a soft centre in a narrow gap, and so a splitting of that size doesn't show a real distortion. A guest's move off its site may be false too. Orbitals are Kohn–Sham ones at the supercell's one k-point, which misses the band edges, and count from that functional's own valence-band top with no correction for the cell's charge, so they aren't transition levels. The nearest atoms needn't all be bonded.", "host_band_edges_on_r²SCAN's_structure_with_the_mean_potentials_aligned": {"r²SCAN": {"valence_band_top_eV": 0.0, "conduction_band_bottom_eV": 5.5}, "HSE06": {"valence_band_top_eV": -0.74, "conduction_band_bottom_eV": 5.89}}, "host_static_permittivity_in_r²SCAN_principal_values": [11.8, 12.6, 12.6], "r²SCAN": {"moments_and_shares": "within VASP's atomic spheres", "nearest_atoms_of_the_replaced_atom_Å": {"Y": [2.42, 2.43, 2.43, 2.43], "F": [2.58, 2.58, 2.58], "O": [2.72, 2.72, 2.72]}, "by_charge": {"+6": {"nearest_atoms_Å": {"O": [1.53, 1.54, 1.55, 1.55, 2.84, 2.92], "Y": [2.65, 2.87, 2.89, 3.21]}, "guest_off_its_site_Å": 1.75, "largest_move_of_a_host_atom_Å": 1.04, "the_cell's_moment_μB": 0, "highest_filled_orbital": {"eV": 0.0, "percent_on_the_guest": 0}, "lowest_empty_orbital": {"eV": 5.39, "percent_on_the_guest": 1}}, "+4": {"nearest_atoms_Å": {"O": [1.63, 1.63, 1.63, 2.57, 2.59, 2.62], "Y": [2.82, 2.83, 2.83, 2.84]}, "guest_off_its_site_Å": 2.1, "largest_move_of_a_host_atom_Å": 0.78, "the_cell's_moment_μB": 0, "highest_filled_orbital": {"eV": 0.97, "percent_on_the_guest": 25}, "lowest_empty_orbital": {"eV": 5.6, "percent_on_the_guest": 1}}, "+2": {"nearest_atoms_Å": {"O": [1.69, 1.71, 3.01], "Y": [2.5, 2.67, 2.78, 2.81], "F": [2.87, 2.93, 2.93]}, "guest_off_its_site_Å": 0.44, "largest_move_of_a_host_atom_Å": 0.85, "the_cell's_moment_μB": 0, "highest_filled_orbital": {"eV": 2.34, "percent_on_the_guest": 37}, "lowest_empty_orbital": {"eV": 5.29, "percent_on_the_guest": 16}}, "0": {"nearest_atoms_Å": {"O": [1.81], "Y": [2.48, 2.49, 2.77, 3.03], "F": [2.73, 2.79, 3.09, 3.13, 3.13]}, "guest_off_its_site_Å": 0.83, "largest_move_of_a_host_atom_Å": 0.41, "the_cell's_moment_μB": 0, "highest_filled_orbital": {"eV": 2.51, "percent_on_the_guest": 43}, "lowest_empty_orbital": {"eV": 4.82, "percent_on_the_guest": 20}}, "-1": {"nearest_atoms_Å": {"Y": [2.56, 2.58, 2.58, 2.59], "F": [2.69, 2.79, 2.8], "O": [2.8, 2.97, 2.99]}, "guest_off_its_site_Å": 0.12, "largest_move_of_a_host_atom_Å": 0.29, "the_cell's_moment_μB": 1, "moment_on_the_guest_μB": 0.35, "highest_filled_orbital": {"eV": 2.4, "percent_on_the_guest": 43}, "lowest_empty_orbital": {"eV": 3.46, "percent_on_the_guest": 40}}, "-2": {"nearest_atoms_Å": {"Y": [2.51, 2.51, 2.51, 2.51], "F": [2.8, 2.83, 2.84], "O": [2.94, 2.98, 2.98]}, "guest_off_its_site_Å": 0.1, "largest_move_of_a_host_atom_Å": 0.31, "the_cell's_moment_μB": 0, "highest_filled_orbital": {"eV": 2.88, "percent_on_the_guest": 39}, "lowest_empty_orbital": {"eV": 5.66, "percent_on_the_guest": 0}}}}, "HSE06": {"moments_and_shares": "Hirshfeld's and Voronoi's, in our DFT code", "nearest_atoms_of_the_replaced_atom_Å": {"Y": [2.43, 2.43, 2.43, 2.43], "F": [2.59, 2.59, 2.59], "O": [2.72, 2.72, 2.72]}, "by_charge": {"+6": {"nearest_atoms_Å": {"O": [1.53, 1.54, 1.55, 1.55, 2.84, 2.92], "Y": [2.65, 2.85, 2.88, 3.2]}, "guest_off_its_site_Å": 1.76, "largest_move_of_a_host_atom_Å": 1.03, "the_cell's_moment_μB": 0, "highest_filled_orbital": {"eV": -0.01, "percent_on_the_guest": 0}, "lowest_empty_orbital": {"eV": 6.54, "percent_on_the_guest": 3}}, "+4": {"nearest_atoms_Å": {"O": [1.62, 1.62, 1.62, 2.57, 2.58, 2.62], "Y": [2.82, 2.82, 2.82, 2.84]}, "guest_off_its_site_Å": 2.1, "largest_move_of_a_host_atom_Å": 0.78, "the_cell's_moment_μB": 0, "highest_filled_orbital": {"eV": 1.23, "percent_on_the_guest": 34}, "lowest_empty_orbital": {"eV": 6.78, "percent_on_the_guest": 0}}, "0": {"nearest_atoms_Å": {"O": [1.8], "Y": [2.49, 2.5, 2.77, 3.02], "F": [2.73, 2.8, 3.1, 3.11, 3.14]}, "guest_off_its_site_Å": 0.81, "largest_move_of_a_host_atom_Å": 0.41, "the_cell's_moment_μB": 0, "highest_filled_orbital": {"eV": 2.89, "percent_on_the_guest": 57}, "lowest_empty_orbital": {"eV": 6.1, "percent_on_the_guest": 34}}, "-1": {"nearest_atoms_Å": {"Y": [2.55, 2.58, 2.59, 2.61], "F": [2.7, 2.79, 2.81], "O": [2.81, 2.98, 3.0]}, "guest_off_its_site_Å": 0.13, "largest_move_of_a_host_atom_Å": 0.31, "the_cell's_moment_μB": 1, "moment_on_the_guest_μB": 0.58, "highest_filled_orbital": {"eV": 2.71, "percent_on_the_guest": 60}, "lowest_empty_orbital": {"eV": 4.47, "percent_on_the_guest": 56}}, "-2": {"nearest_atoms_Å": {"Y": [2.49, 2.52, 2.52, 2.52], "F": [2.81, 2.83, 2.86], "O": [2.95, 2.99, 2.99]}, "guest_off_its_site_Å": 0.12, "largest_move_of_a_host_atom_Å": 0.32, "the_cell's_moment_μB": 0, "highest_filled_orbital": {"eV": 3.25, "percent_on_the_guest": 57}, "lowest_empty_orbital": {"eV": 6.77, "percent_on_the_guest": 1}}}}, "DD-RSH-CAM": {"moments_and_shares": "Hirshfeld's and Voronoi's, in our DFT code", "nearest_atoms_of_the_replaced_atom_Å": {"Y": [2.43, 2.43, 2.43, 2.43], "F": [2.59, 2.59, 2.59], "O": [2.72, 2.72, 2.72]}, "by_charge": {"+6": {"nearest_atoms_Å": {"O": [1.51, 1.52, 1.53, 1.53, 2.84, 2.92], "Y": [2.66, 2.86, 2.88, 3.19]}, "guest_off_its_site_Å": 1.78, "largest_move_of_a_host_atom_Å": 1.07, "the_cell's_moment_μB": 0, "highest_filled_orbital": {"eV": -0.05, "percent_on_the_guest": 0}, "lowest_empty_orbital": {"eV": 8.35, "percent_on_the_guest": 2}}, "+4": {"nearest_atoms_Å": {"O": [1.59, 1.59, 1.59, 2.58, 2.59, 2.63], "Y": [2.82, 2.82, 2.82, 2.84]}, "guest_off_its_site_Å": 2.1, "largest_move_of_a_host_atom_Å": 0.8, "the_cell's_moment_μB": 0, "highest_filled_orbital": {"eV": 1.58, "percent_on_the_guest": 37}, "lowest_empty_orbital": {"eV": 8.66, "percent_on_the_guest": 1}}, "0": {"nearest_atoms_Å": {"O": [1.77], "Y": [2.49, 2.49, 2.8, 3.03], "F": [2.78, 2.84, 3.1, 3.13, 3.14]}, "guest_off_its_site_Å": 0.83, "largest_move_of_a_host_atom_Å": 0.42, "the_cell's_moment_μB": 0, "highest_filled_orbital": {"eV": 3.31, "percent_on_the_guest": 59}, "lowest_empty_orbital": {"eV": 8.02, "percent_on_the_guest": 33}}, "-1": {"nearest_atoms_Å": {"Y": [2.57, 2.6, 2.61, 2.63], "F": [2.72, 2.81, 2.83], "O": [2.82, 3.0, 3.01]}, "guest_off_its_site_Å": 0.14, "largest_move_of_a_host_atom_Å": 0.33, "the_cell's_moment_μB": 1, "moment_on_the_guest_μB": 0.6, "highest_filled_orbital": {"eV": 3.17, "percent_on_the_guest": 62}, "lowest_empty_orbital": {"eV": 6.38, "percent_on_the_guest": 57}}, "-2": {"nearest_atoms_Å": {"Y": [2.5, 2.53, 2.54, 2.54], "F": [2.82, 2.85, 2.88], "O": [2.96, 3.01, 3.01]}, "guest_off_its_site_Å": 0.13, "largest_move_of_a_host_atom_Å": 0.35, "the_cell's_moment_μB": 0, "highest_filled_orbital": {"eV": 3.76, "percent_on_the_guest": 60}, "lowest_empty_orbital": {"eV": 8.65, "percent_on_the_guest": 2}}}}}, "structure": {"host": {"relaxed_in": "r²SCAN", "relaxed_by": "our DFT code", "cell": {"a": 3.796, "c": 18.899}, "sites": [["Y", "6c", 0, 0, 0.2415], ["O", "6c", 0, 0, 0.1213], ["F", "6c", 0, 0, 0.3695]], "starting_structure": "a measured one from the Crystallography Open Database"}, "defect_in_r²SCAN": {"supercell_vectors_Å": [[7.592, -6.575, 0.0], [-7.592, -2.192, 6.3], [-1.898, -7.671, -6.3]], "the_16_nearest_atoms_from_the_guest_by_charge_Å": {"+6": [["O", -0.73, -0.44, 1.27], ["O", 1.34, 0.75, -0.09], ["O", 0.2, -1.35, -0.74], ["O", -1.06, 0.86, -0.75], ["Y", -2.05, -1.22, -1.16], ["O", 0.24, 2.42, 1.47], ["Y", 2.52, -1.16, -0.72], ["Y", 0.35, 2.75, -0.85], ["O", 2.24, -1.07, 1.54], ["Y", -1.49, 1.46, 2.44], ["Y", 0.51, -2.09, 2.47], ["Y", 2.18, 1.21, 2.28], ["F", 0.36, 0.23, 3.36], ["F", 2.08, -0.83, -2.94], ["F", -1.59, -0.9, -3.23], ["F", 0.34, 2.39, -3.09]], "+4": [["O", 1.26, 0.73, -0.73], ["O", -1.27, 0.72, -0.71], ["O", 0.01, -1.47, -0.69], ["O", 0.01, 2.31, 1.13], ["O", -1.98, -1.18, 1.17], ["O", 2.03, -1.17, 1.18], ["Y", 2.24, -1.28, -1.15], ["Y", -2.22, -1.32, -1.15], ["Y", -1.82, 1.06, 1.89], ["Y", 0.0, 2.58, -1.19], ["Y", 1.86, 1.05, 1.89], ["Y", 0.02, -2.16, 1.9], ["F", 0.0, 0.03, 2.98], ["F", -1.78, -1.05, -3.36], ["F", 1.79, -1.06, -3.36], ["F", 0.05, 2.23, -3.47]], "+2": [["O", -0.29, -1.39, 0.92], ["O", 1.05, 0.86, 1.04], ["Y", 2.0, -1.29, 0.79], ["Y", -0.56, 2.47, 0.85], ["Y", -2.48, -0.95, 0.82], ["Y", -0.4, 0.1, -2.78], ["F", -2.19, -0.98, -1.57], ["F", 2.05, -1.41, -1.55], ["F", -0.34, 2.37, -1.69], ["O", -2.34, 1.21, 1.45], ["F", 3.5, 0.11, -0.12], ["O", 1.63, -1.11, 3.02], ["F", 1.53, 3.28, -0.13], ["F", 1.52, -3.31, 0.01], ["O", 1.54, 1.08, -3.2], ["F", -2.15, -3.16, -0.15]], "0": [["O", 1.04, 0.59, 1.35], ["Y", -0.93, 2.03, 1.09], ["Y", 1.32, -1.85, 1.01], ["F", -0.78, 1.86, -1.84], ["Y", -0.65, -0.38, -2.66], ["F", 1.41, -1.77, -1.64], ["Y", -2.47, -1.47, 0.96], ["F", 1.1, 2.89, -0.1], ["F", 3.09, -0.49, -0.06], ["F", -2.4, -1.43, -1.42], ["O", -0.67, -2.71, 1.5], ["O", -2.65, 0.71, 1.58], ["O", 1.27, 0.64, -3.18], ["Y", 3.05, 1.75, 0.84], ["O", 1.25, -1.56, 3.22], ["O", -0.69, 1.85, 3.27]], "-1": [["Y", -0.01, 0.01, -2.56], ["Y", 1.98, -1.05, 1.28], ["Y", -1.98, -1.05, 1.28], ["Y", -0.02, 2.25, 1.29], ["F", -0.01, 2.34, -1.34], ["F", -2.09, -1.17, -1.44], ["O", 0.0, -2.16, 1.78], ["F", 2.11, -1.2, -1.39], ["O", 1.99, 1.19, 1.87], ["O", -2.0, 1.18, 1.87], ["O", 0.02, -2.17, -2.94], ["O", 1.89, 1.12, -2.93], ["O", -1.9, 1.13, -2.96], ["F", -1.9, -3.22, 0.14], ["F", 1.9, -3.25, 0.13], ["F", -3.78, 0.03, 0.14]], "-2": [["Y", 0.01, -0.02, -2.51], ["Y", -0.01, 2.19, 1.22], ["Y", 1.89, -1.09, 1.23], ["Y", -1.89, -1.09, 1.23], ["F", 0.0, 2.44, -1.38], ["F", -2.09, -1.22, -1.46], ["F", 2.13, -1.23, -1.43], ["O", 0.0, -2.28, 1.85], ["O", 2.01, 1.16, 1.87], ["O", -2.02, 1.16, 1.87], ["O", 1.91, 1.1, -2.95], ["O", -1.89, 1.09, -2.96], ["O", 0.03, -2.22, -2.95], ["F", -3.78, -0.01, 0.12], ["F", -1.89, -3.27, 0.12], ["F", -1.89, 3.28, 0.13]]}}}, "notes": {"on all the methods": ["Charges from +6 to −2 were calculated, in a supercell of 66 atoms whose images lie 10.0 Å apart. There, at one mean-value k-point, away from Γ, VASP relaxed 153 defect structures with PBEsol, and then, with r²SCAN, the best at each charge that the defect held. A relaxation stops, often at its first step in the second functional, once it is predicted to gain under 4 meV more in the first or 8 meV in the second (16 after its first step), and that gain is counted. One that runs out of steps may have up to 50 meV left. The size correction (after Kumagai and Oba) uses a static permittivity of 11.8 to 12.6 by axis. Of the structures in PBEsol, 88 began from random distortions, at charges of +6, +4, +3, +2, +1, 0, −1 and −2, and one of these came to no usable end. Where PBEsol left other forms near the best there, the lowest few were relaxed in r²SCAN too. Last, 17 in PBEsol began from the best structure of a nearby charge, which led to a lower state at a charge of +5 and +4. That stage, with its finds carried to nearby charges, lowered the first supercell's own state by 1.53 eV at +5 and 0.76 eV at +4. Since the first supercell's size can decide between close structures, two more of them, at a charge of +6, were relaxed in r²SCAN in a larger one too. So was one that came of relaxing a winner's structure at a nearby charge in the first supercell, at a charge of +4. For the charge +6 such a structure lies 0.23 eV (4% of HSE06's gap) below the earlier choice there, and 0.10 eV above it in the first supercell. It takes that one's place in both cells. For the charge +4 such a structure lies 0.12 eV (2% of HSE06's gap) below the earlier choice there, and 0.20 eV above it in the first supercell. It began from a structure that had won at +6, and takes the earlier one's place in both cells. A structure that was replaced didn't go on to the hybrids, in which it could be the lower.", "At a charge of +4 it has moved so far that it is really an interstitial beside a vacancy.", "Only the nearest neighbours are listed, so longer bonds may be left out.", "Every value leaves out spin–orbit coupling, which in r²SCAN hardly changes the host's gap.", "The host was relaxed with its symmetry kept. On a coarser k-mesh that both codes took, VASP's gap with the supercell's PAW files differs from our DFT code's in HSE06 by −0.002 eV (+0.0%), and in DD-RSH-CAM by +0.013 eV (+0.2%).", "DD-RSH-CAM's share of exact exchange comes from the electronic permittivity in r²SCAN, and wasn't made self-consistent. Fitted to the screening in the random-phase approximation on r²SCAN's bands, its inverse range is 1.47 Å⁻¹.", "The search can still miss a lower structure. In 91 settled defects of a random sample, twelve further random starting structures at each charge that they held lowered the least energy at some Fermi level by over 0.1 eV in 11, in r²SCAN's first supercell. The median of those falls was 0.4 eV (17% of the gap), and the largest 1.9 eV. Counting unstable charges too, 27 of 424 states fell by over 0.1 eV. This record's values include no such further random structures.", "To scale any error here, 0.1 eV is 1.5% of this crystal's gap in HSE06. The tests and other runs of ours that the methods' notes cite mostly used earlier builds of the programs."], "on r²SCAN": ["Aligned by the mean electrostatic potential, HSE06's valence-band top lies 0.74 eV below r²SCAN's, and its conduction-band bottom 0.39 eV above r²SCAN's, whose gap is 5.50 eV with the supercell's settings. Unless it is said below, a deep level stays put while those edges move, so its depth changes by that edge's shift.", "With r²SCAN, VASP also relaxed the states that are stable or nearly so in a larger supercell, of 132 atoms whose images lie 12.8 Å apart, and corrected them likewise. That changed their energies by −0.20 eV at +6, +0.12 eV at +5, −0.34 eV at +4, −0.13 eV at +3, −0.10 eV at +2, +0.02 eV at +1, −0.06 eV at 0, −0.08 eV at −1 and −0.14 eV at −2. The results include those changes, while the structures and the relaxation that follows a capture are the first cell's. Any other charge takes the change of the nearest one that was repeated, or of that one's earlier structure where the larger cell chose another. Counting from the valence-band top, and with the structures that the larger cell chose, the first cell alone gave (+6/+4) at 2.04 eV; (+4/+2) at 3.30 eV; (+2/+1) at 3.39 eV; (+1/0) at 3.42 eV; (0/−1) at 3.97 eV; (−1/−2) at 4.24 eV. A still larger cell might move (+4/+2) and the formation energy by up to as much again, either way.", "The level (+6/+4) takes more than one electron at once (negative U), and there the charge +5 lies 1.14 eV higher. The level (+4/+2) takes more than one electron at once (negative U), and there the charge +3 lies 0.53 eV higher. The level (+2/0) takes more than one electron at once, but there the charge +1 lies 0.09 eV higher, so near that a negative U isn't shown.", "At a charge of −2, it has 4 Y at 2.51 Å, 3 F at 2.80 to 2.84 Å and 3 O at 2.94 to 2.98 Å, where F had 4 Y at 2.43 Å, 3 F at 2.58 Å and 3 O at 2.72 Å. At a charge of −1, with one unpaired electron and 51% of the atoms' spin on one P, it has 4 Y at 2.56 to 2.59 Å, 3 F at 2.69 to 2.80 Å and 3 O at 2.80 to 2.99 Å, where F had 4 Y at 2.43 Å, 3 F at 2.58 Å and 3 O at 2.72 Å. At a charge of 0, it has 1 O at 1.81 Å, 2 Y at 2.49 Å and 1 F at 2.73 Å, where F had 4 Y at 2.43 Å, 3 F at 2.58 Å and 3 O at 2.72 Å (of which 2 Y are now 2.77 to 3.03 Å away, 2 O are now 3.17 Å away and 2 F are now 2.79 to 3.13 Å away), and lies 0.8 Å off the site. At a charge of +2, it has 2 O at 1.70 Å and 1 Y at 2.50 Å, where F had 4 Y at 2.43 Å, 3 F at 2.58 Å and 3 O at 2.72 Å (of which 3 Y are now 2.67 to 2.81 Å away, 1 O is now 3.01 Å away and 3 F are now 2.87 to 2.93 Å away), and lies 0.4 Å off the site, and 2 O atoms have moved 0.7 to 0.9 Å towards the defect's site. At a charge of +4, it has 3 O at 1.63 Å, where F had 4 Y at 2.43 Å, 3 F at 2.58 Å and 3 O at 2.72 Å (of which 4 Y are now 2.82 to 4.56 Å away and 3 F are now 3.94 to 4.13 Å away), and lies 2.1 Å off the site, and 3 O atoms have moved 0.7 to 0.8 Å towards the defect's site.", "At a charge of 0 the defect can capture a hole from the valence-band top, which frees 3.34 eV. The atoms then move, by 2.1 amu^½ Å in mass-weighted distance, and give 1.09 eV to phonons, so the emission peaks at 2.25 eV. Of that relaxation, 0.45 eV is the correction for the cell's size, mostly for the ions' polarisation beyond it. The motion and its forces are only those within the cell. By the forces that set off that motion, the phonons' mean energy is 58 meV, and so the Huang–Rhys factor is 19. That makes the band 0.59 eV wide at half its height in the cold, and 0.66 eV at 300 K. The two states' parabolas cross 1.2 eV up, which is the classical barrier to capture without light. Any error in HSE06's gap passes into these energies. This capture is at the level (+1/0), 3.34 eV above the valence-band top and 3.30 eV below the conduction-band bottom. That isn't among the levels above, since the state at a charge of +1 misses being stable by 0.09 eV where it comes nearest. In that state, with one unpaired electron and 54% of the atoms' spin on one P, it has 1 O at 1.69 Å, 2 Y at 2.52 Å and 2 F at 2.68 to 2.77 Å, where F had 4 Y at 2.43 Å, 3 F at 2.58 Å and 3 O at 2.72 Å (of which 2 Y are now 2.85 to 3.15 Å away, 2 O are now 3.08 Å away and 1 F is now 3.09 Å away), and lies 0.8 Å off the site. Stiff modes rule the phonons' mean energy, so the Huang–Rhys factor is a lower bound. The hole is taken from its band's edge, though by this method it first traps itself in this crystal, by 0.97 eV, which would lower the zero-phonon line by as much. In our tests of an earlier version of this method in GaN, emission peaks were 0.15 to 0.9 eV too low, or 4 to 26% of its gap.", "At a charge of +6 the correction for the cell's size is 5.8 eV. It takes the charge as a point, and hasn't been tested here at so high a charge, so what rests on that state is less sure than usual.", "With the Fermi level at the valence-band top, the formation energy is −9.37 eV at a charge of +5. By these runs that charge is never stable.", "F₂ and O₂ are taken as no richer than at 1000 K and 1 bar, and all else is at 0 K. With the Fermi level less than 2.14 eV above the valence-band top, or less than 0.01 eV below the conduction-band bottom, its energy is below zero, so it would form until it had pushed the Fermi level back.", "The size correction reaches 5.8 eV in the first supercell, so the energy at a charge of +6, +4 and +3 is less sure. The charge −1 is stable by only 0.11 eV, which is within this method's error, so it may not be stable at all. Its structure at a charge of +6 isn't described here, and may differ by bonds that are broken or made. HSE06 often makes so wide a gap too narrow, by a few tenths of an eV or, in the widest, by over 2 eV, so levels may lie further from one edge or both than is given, and one just inside the true gap may be missed. The edges' error also passes into the formation energies of charged states, and of those with a shallow or localised carrier.", "The chemical potentials rest on energies at 0 K in r²SCAN, by our DFT code, of the elements, the host and any competing phases, each relaxed within its symmetry and searched for lower magnetic states in small cells. Those phases were picked from lists of known and predicted crystals by earlier calculations and learned potentials' estimates, so one may have been missed. Unmeasured cells that seem to be only the host with a little of the guest weren't counted.", "The formation energy depends only on the difference between the two chemical potentials, and other pairs may give the same."], "on HSE06": ["Our DFT code then relaxed the perfect cell and nine of the defect's structures in HSE06, on the same lattice. The perfect cell's atoms moved by up to 0.01 Å, which gained 0.02 eV, and the defect's structures were given the same moves beforehand. The valence-band top and the gap of 6.64 eV are HSE06's by our DFT code for the crystal's own cell, whose atoms were relaxed likewise, but on a k-mesh and with its symmetry kept. That hardly changed the gap.", "At each structure's end our DFT code searched for a lower electronic state, with the net spin free. The atoms were held in that search, so it can miss a state that is lower only once they have moved. For the states that count it found none more than 0.03 eV lower.", "With r²SCAN, VASP also relaxed the states that are stable or nearly so in a larger supercell, of 132 atoms whose images lie 12.8 Å apart, and corrected them likewise. That changed their energies by −0.20 eV at +6, +0.12 eV at +5, −0.34 eV at +4, −0.13 eV at +3, −0.10 eV at +2, +0.02 eV at +1, −0.06 eV at 0, −0.08 eV at −1 and −0.14 eV at −2. HSE06 wasn't run in that cell, and its energies at those charges are given the same changes. A still larger cell might move a level by up to as much again, either way. Any other charge takes the change of the nearest one that was repeated, or of that one's earlier structure where the larger cell chose another.", "As the Fermi level rises through the gap, the defect's charge goes from +6 to +4, then 0, then −1, then −2. (+6/+4) lies 2.10 eV above the valence-band top and 4.54 eV below the conduction-band bottom. It takes more than one electron at once (negative U), and there the charge +5 lies 1.39 eV higher. (+4/0) lies 3.56 eV above the valence-band top and 3.08 eV below the conduction-band bottom. It takes more than one electron at once (negative U), and there the charge +3 lies 0.70 eV higher, +2 lies 0.01 eV higher and +1 lies 0.25 eV higher. (0/−1) lies 4.12 eV above the valence-band top and 2.52 eV below the conduction-band bottom. (−1/−2) lies 4.17 eV above the valence-band top and 2.47 eV below the conduction-band bottom.", "Counting from the valence-band top, the study from r²SCAN's energies, in the same gap, has (+6/+4) at 1.97 eV; (+4/+2) at 3.41 eV; (+2/0) at 3.43 eV; (0/−1) at 3.95 eV; (−1/−2) at 4.17 eV.", "At a charge of −2, it has 4 Y at 2.49 to 2.52 Å, 3 F at 2.81 to 2.86 Å and 3 O at 2.95 to 2.99 Å, where F had 4 Y at 2.43 Å, 3 F at 2.59 Å and 3 O at 2.72 Å. At a charge of −1, with one unpaired electron and 58% of the atoms' spin on one P, it has 4 Y at 2.55 to 2.61 Å, 3 F at 2.70 to 2.81 Å and 3 O at 2.81 to 3.00 Å, where F had 4 Y at 2.43 Å, 3 F at 2.59 Å and 3 O at 2.72 Å. At a charge of 0, it has 1 O at 1.80 Å, 2 Y at 2.50 Å and 1 F at 2.73 Å, where F had 4 Y at 2.43 Å, 3 F at 2.59 Å and 3 O at 2.72 Å (of which 2 Y are now 2.77 to 3.02 Å away, 2 O are now 3.16 Å away and 2 F are now 2.80 to 3.11 Å away), and lies 0.8 Å off the site. At a charge of +4, it has 3 O at 1.62 Å, where F had 4 Y at 2.43 Å, 3 F at 2.59 Å and 3 O at 2.72 Å (of which 4 Y are now 2.82 to 4.57 Å away and 3 F are now 3.94 to 4.13 Å away), and lies 2.1 Å off the site, and 3 O atoms have moved 0.8 Å towards the defect's site. At a charge of +6, it has 4 O at 1.54 Å, where F had 4 Y at 2.43 Å, 3 F at 2.59 Å and 3 O at 2.72 Å (of which 4 Y are now 2.65 to 4.20 Å away and 3 F are now 3.72 to 3.93 Å away), and lies 1.8 Å off the site, and 4 O atoms have moved 0.9 to 1.0 Å towards the defect's site.", "At a charge of +2 it can rearrange, but the best such structure that was found misses being stable by 0.01 eV where it comes nearest: it has 2 O at 1.69 Å and 1 Y at 2.50 Å, where F had 4 Y at 2.43 Å, 3 F at 2.59 Å and 3 O at 2.72 Å (of which 3 Y are now 2.66 to 2.81 Å away, 1 O is now 3.01 Å away and 3 F are now 2.87 to 2.94 Å away), and lies 0.4 Å off the site, and 2 O atoms have moved 0.7 to 0.9 Å towards the defect's site.", "The defect's own relaxation in HSE06 gained 0.03 eV at +6, 0.03 eV at +5, 0.03 eV at +4, 0.03 eV at +3, 0.02 eV at +2, 0.01 eV at +1, 0.01 eV at 0, 0.01 eV at −1 and 0.02 eV at −2.", "The following capture's numbers are only for information, and aren't settled, since one of its two states isn't counted as stable. At a charge of +1 the defect can capture an electron from the conduction-band bottom, which frees 3.34 eV. The atoms then move, by 2.1 amu^½ Å in mass-weighted distance, and give 1.12 eV to phonons, so the emission peaks at 2.21 eV. Of that relaxation, 0.46 eV is the correction for the cell's size, mostly for the ions' polarisation beyond it. The motion and its forces are only those within the cell. By the forces that set off that motion, the phonons' mean energy is 63 meV, and so the Huang–Rhys factor is 18. That makes the band 0.62 eV wide at half its height in the cold, and 0.68 eV at 300 K. The two states' parabolas cross 1.1 eV up, which is the classical barrier to capture without light. Any error in HSE06's gap passes into these energies. This capture is at the level (+1/0), 3.30 eV above the valence-band top and 3.34 eV below the conduction-band bottom. That isn't among the levels above, since the state at a charge of +1 misses being stable by 0.25 eV where it comes nearest. In that state, with one unpaired electron and 58% of the atoms' spin on one P, it has 1 O at 1.69 Å, 2 Y at 2.51 to 2.55 Å and 2 F at 2.69 to 2.77 Å, where F had 4 Y at 2.43 Å, 3 F at 2.59 Å and 3 O at 2.72 Å (of which 2 Y are now 2.86 to 3.16 Å away, 2 O are now 3.09 Å away and 1 F is now 3.09 Å away), and lies 0.8 Å off the site.", "At a charge of +6 the correction for the cell's size is 4.6 eV. It takes the charge as a point, and hasn't been tested here at so high a charge, so what rests on that state is less sure than usual.", "The charge −1 is stable by only 0.02 eV, which is within this method's error, so it may not be stable at all. HSE06 often makes so wide a gap too narrow, by a few tenths of an eV or, in the widest, by over 2 eV, so levels may lie further from one edge or both than is given, and one just inside the true gap may be missed."], "on DD-RSH-CAM": ["Our DFT code then relaxed the perfect cell and nine of the defect's structures in DD-RSH-CAM, on the same lattice. The perfect cell's atoms moved by up to 0.01 Å, which gained 0.02 eV, and the defect's structures were given the same moves beforehand. The valence-band top and the gap of 8.52 eV are DD-RSH-CAM's by our DFT code for the crystal's own cell, whose atoms were relaxed likewise, but on a k-mesh and with its symmetry kept. That hardly changed the gap. DD-RSH-CAM's share of exact exchange falls from 100% at short range to 31% at long range, which is the inverse of the crystal's electronic permittivity, and is half way between at 0.3 Å.", "At each structure's end our DFT code searched for a lower electronic state, with the net spin free. The atoms were held in that search, so it can miss a state that is lower only once they have moved. For the states that count it found none more than 0.03 eV lower.", "With r²SCAN, VASP also relaxed the states that are stable or nearly so in a larger supercell, of 132 atoms whose images lie 12.8 Å apart, and corrected them likewise. That changed their energies by −0.20 eV at +6, +0.12 eV at +5, −0.34 eV at +4, −0.13 eV at +3, −0.10 eV at +2, +0.02 eV at +1, −0.06 eV at 0, −0.08 eV at −1 and −0.14 eV at −2. DD-RSH-CAM wasn't run in that cell, and its energies at those charges are given the same changes. A still larger cell might move a level by up to as much again, either way. Any other charge takes the change of the nearest one that was repeated, or of that one's earlier structure where the larger cell chose another.", "As the Fermi level rises through the gap, the defect's charge goes from +6 to +4, then 0, then −1, then −2. (+6/+4) lies 3.52 eV above the valence-band top and 5.00 eV below the conduction-band bottom. It takes more than one electron at once (negative U), and there the charge +5 lies 1.60 eV higher. (+4/0) lies 4.86 eV above the valence-band top and 3.66 eV below the conduction-band bottom. It takes more than one electron at once (negative U), and there the charge +3 lies 0.79 eV higher, +2 lies 0.07 eV higher and +1 lies 0.33 eV higher. (0/−1) lies 5.32 eV above the valence-band top and 3.20 eV below the conduction-band bottom. (−1/−2) lies 5.38 eV above the valence-band top and 3.14 eV below the conduction-band bottom.", "Counting from the valence-band top, the study from r²SCAN's energies, in HSE06's gap of 6.6 eV, has (+6/+4) at 1.97 eV; (+4/+2) at 3.41 eV; (+2/0) at 3.43 eV; (0/−1) at 3.95 eV; (−1/−2) at 4.17 eV. That puts (+6/+4) 4.67 eV, (+4/+2) 3.22 eV, (+2/0) 3.21 eV, (0/−1) 2.68 eV and (−1/−2) 2.47 eV below HSE06's conduction-band bottom.", "At a charge of −2, it has 4 Y at 2.50 to 2.54 Å, 3 F at 2.82 to 2.88 Å and 3 O at 2.96 to 3.01 Å, where F had 4 Y at 2.43 Å, 3 F at 2.59 Å and 3 O at 2.72 Å. At a charge of −1, with one unpaired electron and 60% of the atoms' spin on one P, it has 4 Y at 2.57 to 2.63 Å, 3 F at 2.72 to 2.83 Å and 3 O at 2.82 to 3.01 Å, where F had 4 Y at 2.43 Å, 3 F at 2.59 Å and 3 O at 2.72 Å. At a charge of 0, it has 1 O at 1.77 Å, 2 Y at 2.49 Å and 1 F at 2.78 Å, where F had 4 Y at 2.43 Å, 3 F at 2.59 Å and 3 O at 2.72 Å (of which 2 Y are now 2.80 to 3.03 Å away, 2 O are now 3.18 Å away and 2 F are now 2.84 to 3.13 Å away), and lies 0.8 Å off the site. At a charge of +4, it has 3 O at 1.59 Å, where F had 4 Y at 2.43 Å, 3 F at 2.59 Å and 3 O at 2.72 Å (of which 4 Y are now 2.82 to 4.59 Å away and 3 F are now 3.95 to 4.14 Å away), and lies 2.1 Å off the site, and 3 O atoms have moved 0.8 Å towards the defect's site. At a charge of +6, it has 4 O at 1.52 Å, where F had 4 Y at 2.43 Å, 3 F at 2.59 Å and 3 O at 2.72 Å (of which 4 Y are now 2.66 to 4.24 Å away and 3 F are now 3.73 to 3.94 Å away), and lies 1.8 Å off the site, and 4 O atoms have moved 0.9 to 1.1 Å towards the defect's site.", "At a charge of +2 it can rearrange, but the best such structure that was found misses being stable by 0.07 eV where it comes nearest: it has 2 O at 1.66 Å and 1 Y at 2.50 Å, where F had 4 Y at 2.43 Å, 3 F at 2.59 Å and 3 O at 2.72 Å (of which 3 Y are now 2.66 to 2.80 Å away, 1 O is now 3.03 Å away and 3 F are now 2.89 to 2.97 Å away), and lies 0.4 Å off the site, and one O atom has moved 0.9 Å towards the defect's site.", "The defect's own relaxation in DD-RSH-CAM gained 0.12 eV at +6, 0.11 eV at +5, 0.11 eV at +4, 0.12 eV at +3, 0.09 eV at +2, 0.05 eV at +1, 0.04 eV at 0, 0.04 eV at −1 and 0.04 eV at −2.", "The following capture's numbers are only for information, and aren't settled, since one of its two states isn't counted as stable. At a charge of 0 the defect can capture a hole from the valence-band top, which frees 4.53 eV. The atoms then move, by 2.2 amu^½ Å in mass-weighted distance, and give 1.24 eV to phonons, so the emission peaks at 3.29 eV. Of that relaxation, 0.48 eV is the correction for the cell's size, mostly for the ions' polarisation beyond it. The motion and its forces are only those within the cell. By the forces that set off that motion, the phonons' mean energy is 62 meV, and so the Huang–Rhys factor is 20. That makes the band 0.65 eV wide at half its height in the cold, and 0.72 eV at 300 K. The two states' parabolas cross 2.2 eV up, which is the classical barrier to capture without light. Any error in DD-RSH-CAM's gap passes into these energies. This capture is at the level (+1/0), 4.53 eV above the valence-band top and 4.00 eV below the conduction-band bottom. That isn't among the levels above, since the state at a charge of +1 misses being stable by 0.33 eV where it comes nearest. In that state, with one unpaired electron and 59% of the atoms' spin on one P, it has 1 O at 1.65 Å, 2 Y at 2.53 Å and 1 F at 2.73 Å, where F had 4 Y at 2.43 Å, 3 F at 2.59 Å and 3 O at 2.72 Å (of which 2 Y are now 2.89 to 3.20 Å away, 2 O are now 3.12 Å away and 2 F are now 2.80 to 3.12 Å away), and lies 0.9 Å off the site.", "At a charge of +6 the correction for the cell's size is 4.7 eV. It takes the charge as a point, and hasn't been tested here at so high a charge, so what rests on that state is less sure than usual.", "The charge −1 is stable by only 0.03 eV, which is within this method's error, so it may not be stable at all. In our tests on oxides of Zn, Cd or main-group metals, DD-RSH-CAM's gap was usually wider than the measured one, in nine of them by 0.7 eV on average. So this gap may be too wide, and levels may lie nearer one edge or both than is given."]}, "run_times": ["HSE06 single point, with a search for lower states, in our DFT code, 2 runs (66 atoms): 251 to 291 s each on 8 vCPUs (AMD EPYC, Intel Xeon).", "HSE06 relaxation, with a search for lower states, in our DFT code, 10 runs (66 atoms): 174 to 2,319 s each on 8 vCPUs (AMD EPYC, Intel Xeon).", "HSE06 band edges of the host in our DFT code (6 atoms): 12 s on 16 vCPUs (AMD EPYC).", "HSE06 relaxation of the host's own cell in our DFT code (6 atoms): 43 s on 8 vCPUs (AMD EPYC).", "HSE06 band edges of the host in our DFT code (6 atoms): 22 s on 8 vCPUs (AMD EPYC).", "DD-RSH-CAM single point, with a search for lower states, in our DFT code, 2 runs (66 atoms): 415 to 607 s each on 8 vCPUs (AMD EPYC).", "DD-RSH-CAM relaxation, with a search for lower states, in our DFT code, 10 runs (66 atoms): 368 to 2,811 s each on 8 vCPUs (AMD EPYC, Intel Xeon).", "DD-RSH-CAM band edges of the host in our DFT code (6 atoms): 27 s on 16 vCPUs (AMD EPYC).", "DD-RSH-CAM relaxation of the host's own cell in our DFT code (6 atoms): 59 s on 8 vCPUs (AMD EPYC).", "DD-RSH-CAM band edges of the host in our DFT code (6 atoms): 104 s on 8 vCPUs (Intel Xeon).", "HSE06 single point of a reference in our DFT code, 2 runs (2 to 4 atoms): 5 to 20 s each on 8 vCPUs (AMD EPYC).", "r²SCAN single point, with a search for lower states, in our DFT code, 7 runs (66 atoms): 31 to 174 s each on 8 vCPUs (AMD EPYC, Intel Xeon).", "r²SCAN single point of a reference in our DFT code, 2 runs (2 to 4 atoms): 5 to 7 s each on 8 vCPUs (AMD EPYC, Intel Xeon).", "G₀W₀ of the host in our DFT code (6 atoms): 42 s on 16 vCPUs (AMD EPYC).", "G₀W₀ of a doped supercell in our DFT code, 5 runs (66 atoms): 74 to 285 s each on 16 vCPUs (Intel Xeon)."]}